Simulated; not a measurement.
{"formula": "KCa(NH2)3", "space_group": "P2_1/c", "property": "spin–orbit splittings at the band edges", "method": {"name": "r²SCAN with spin–orbit coupling", "program": "dft", "known_error": "In our tests on 11 semiconductors with no atom heavier than tellurium, r²SCAN's split-off energies were typically 5% under the measured ones (in Carrier and Wei, arXiv:cond-mat/0403409), while its gaps are usually too narrow, and its spin splittings have had only one test against measurement (Sakano et al., arXiv:1205.3005)."}, "notes": ["The bands, and so the gap, were made self-consistent with spin–orbit coupling, with no atom moved.", "The crystal has an inversion, which with time reversal keeps every level twofold, so no band's spins are split.", "Coordinates of k are in the reciprocal axes of the conventional cell.", "The remaining notes are on the crystal's structure and ground state.", "The gap in r²SCAN is typically 20 to 30% too narrow, by our tests."], "values": {"r²SCAN_gap_without_the_coupling_eV": 2.74, "r²SCAN_gap_with_the_coupling_eV": 2.74, "valence_top_at": "zone-boundary point k = (0.5, 0, 0)", "conduction_bottom_at": "Γ", "valence_spin_splitting_meV": 0, "valence_spin_splitting_coefficient_α_eV_Å": 0, "conduction_spin_splitting_meV": 0, "conduction_spin_splitting_coefficient_α_eV_Å": 0}, "structure": {"cell": {"a": 6.638, "b": 11.503, "c": 6.643, "beta": 107.51}, "sites": [["K", "4e", 0.2485, 0.088, 0.1132], ["Ca", "4e", 0.3389, 0.7382, 0.5857], ["N", "4e", 0.0917, 0.6644, 0.7643], ["N", "4e", 0.303, 0.5895, 0.3132], ["N", "4e", 0.4011, 0.1711, 0.567], ["H", "4e", 0.0557, 0.5921, 0.8355], ["H", "4e", 0.0462, 0.2106, 0.7732], ["H", "4e", 0.1453, 0.5902, 0.2318], ["H", "4e", 0.2477, 0.1626, 0.5658], ["H", "4e", 0.3457, 0.5088, 0.2773], ["H", "4e", 0.4468, 0.0863, 0.5638]], "relaxed_in": "r²SCAN", "starting_structure": "a calculated one from the Materials Project"}, "ground_state": {"method": "r²SCAN", "program": "dft", "energy_above_hull_meV_per_atom": 0, "magnetic_order": "none"}, "notes_on_the_results": {"notes": ["Without the coupling, neither edge is a threefold level that lies clear of the other bands, so no split-off energy is given."]}, "run_times": {"this_property": ["r²SCAN+SOC single point with band energies (44 atoms, 18 k-points, with a search for the band edges over many further k-points): 23 s on 16 vCPUs (AMD EPYC)."]}}